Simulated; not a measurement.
{"formula": "Sc4GaCBi", "space_group": "Cmcm", "property": "orbital make-up of the electronic states", "method": {"name": "r²SCAN, with Löwdin's projections of the states", "program": "our DFT code", "known_error": "In our tests on 61 crystals, our DFT code and VASP agreed within 0.05 eV on a centre and 1 point on a share nine times in ten, but another choice of orbitals often changes a share by 10 to 60% of itself, and typically moves a centre by 0.1 eV, or by 0.3 for an early metal's d and 0.7 for a metal's p."}, "notes": ["Our DFT code projects the states on free atoms' orbitals, made orthogonal by Löwdin's method, and our own script averages over energy, so counts and shares are approximate.", "A shell's centre is the mean energy of the middle 80% of its filled states, over all its element's atoms, and its marks are the means around their 10% and 90% points. Its count includes its share of the bonds, so a formally empty shell has one too.", "Energies are from the Fermi level, and states are counted down to −17 eV. A shell may have gaps between its marks, so its centre is a mean and needn't be a level. Weight in a distant band can pull a mark far out, and the centre too.", "Densities of states are of both spins, and are converged to about 5%, except beside narrow peaks and in dips. Those at the Fermi level are averaged over about 0.1 eV, so beside a steep edge they take in its tail.", "The rest of the states lies in shells that aren't named, such as most elements' outer s, or in no orbital, as between the atoms. Most metals' empty p shells aren't projected on, so their neighbours' counts and shares take in part of that weight.", "The d shell of Sc is wide enough to take in part of the neighbours' states, so its weight in the filled states and at the Fermi level can be too high.", "These states are calculated without spin–orbit coupling, which would split Bi 6p."], "structure": {"cell": {"a": 6.258, "b": 14.741, "c": 6.267}, "sites": [["Sc", "4c", 0, 0.0878, 0.25], ["Sc", "4c", 0, 0.4007, 0.25], ["Sc", "8d", 0.25, 0.25, 0], ["Ga", "4c", 0, 0.886, 0.25], ["C", "4c", 0, 0.2476, 0.25], ["Bi", "4c", 0, 0.6026, 0.25]], "relaxed_in": "r²SCAN", "starting_structure": "a calculated one from the Alexandria database"}, "values": {"filled_shells": {"Sc 3d": {"electrons_per_atom": 1.8, "centre_eV": -2.3, "lower_mark_eV": null, "upper_mark_eV": -0.7}, "Ga 4s": {"electrons_per_atom": 1.3, "centre_eV": -6.18, "lower_mark_eV": -6.6, "upper_mark_eV": -4.0}, "Ga 4p": {"electrons_per_atom": 2.9, "centre_eV": -1.44, "lower_mark_eV": -3.7, "upper_mark_eV": -0.7}, "C 2p": {"electrons_per_atom": 3.5, "centre_eV": -2.98, "lower_mark_eV": -4.3, "upper_mark_eV": -1.9}, "Bi 6s": {"electrons_per_atom": 1.6, "centre_eV": -11.71, "lower_mark_eV": -12.0, "upper_mark_eV": -10.2}, "Bi 6p": {"electrons_per_atom": 4.0, "centre_eV": -3.2, "lower_mark_eV": -4.4, "upper_mark_eV": -2.0}}, "states_at_the_fermi_level_per_eV_per_atom": 0.1, "mean_states_per_eV_per_atom_in_ranges_from_the_fermi_level": {"−1.5 to 0 eV": 0.55, "−0.3 to 0 eV": 0.072, "0 to 0.3 eV": 0.48, "0 to 1.5 eV": 0.83}, "shares_at_the_fermi_level_percent": {"Sc 3d": 84, "Ga 4p": 8, "Bi 6p": 2, "C 2p": 1, "the rest": 4}, "states_at_the_fermi_level_per_eV_per_atom_of_its_element": {"Sc 3d": 0.15, "Ga 4s": 0.002, "Ga 4p": 0.059, "C 2p": 0.007, "Bi 6s": 0.001, "Bi 6p": 0.011}}, "ground_state": {"method": "r²SCAN", "program": "our DFT code", "energy_above_hull_meV_per_atom": 36, "magnetic_order": "none"}, "notes_on_the_results": {"notes": ["Part of Sc 3d lies far down, among the s bands, which pull its lower mark down to −6.6 eV, so that isn't given as a value.", "Within 1.5 eV of the Fermi level the density of states, per eV and atom and averaged over about 0.1 eV, is highest (2.06) at the upper end of that range. Within 1.5 eV of the Fermi level it is lowest (0.064) at −0.10 eV."]}, "run_times": {"this_property": ["Our DFT code, r²SCAN single point with density of states (14 atoms, 6×6×6 k-mesh, 1,584-point k-mesh for the density of states): 43 s on 16 vCPUs (AMD EPYC)."]}}